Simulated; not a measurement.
{"series": "Al(C2H5)(MeCp)* → Al(MeCp)* + C2H5* (MeCp is methylcyclopentadienyl, C6H7), on the clean faces of conductors", "what_changes": "the face", "about": "These values are gathered from the members' own records, and the series may have further members that aren't given here. A pair of members is compared in the methods that have both. The methods disagree on it if two put it in opposite orders, each by more than any stated margin, and it's otherwise too close to tell if one is within that margin. Signs are counted likewise. A percentage is null where the mean size is within the margin. Agreement between methods doesn't show that they're right.", "quantities": [{"quantity": "the reaction's energy, in eV", "methods_and_checks": ["Plane-wave PAW DFT. rev-vdW-DF2 made the structures and vibrations, from starts that learned potentials proposed, and r²SCAN+rVV10, optB88-vdW and RPBE are single points on those structures. optB88-vdW is close kin to rev-vdW-DF2, so their agreement shows little, and RPBE has no dispersion, so it binds large fragments too weakly. A star marks what is adsorbed. Each fragment is alone in its cell on a clean face, where a film that grows is crowded and rough. Energies are electronic, with no zero-point energy unless they say so. Against 9 binding energies of H, O and small molecules on Ru, Rh and Ir, derived from measurements, the mean absolute error was 0.33 eV (29% of the mean size) in rev-vdW-DF2, 0.49 (43%) in r²SCAN+rVV10, 0.33 (29%) in optB88-vdW and 0.29 (25%) in RPBE. In rev-vdW-DF2, all of them were too strong. RPBE's error is mostly that of NH₃ and two alkanes, which it binds too weakly or not at all. In rev-vdW-DF2, 7 differences between them of over 0.2 eV (0.61 on average) were 25% off, and 100% had the right sign. So rev-vdW-DF2 missed our pass mark (0.2 eV and 25%, with differences under 50% off and 85% right in sign). Trends between faces are barely tested. No measured case had a halogen, a precursor or a large ligand, or was on Mo or a compound. In all 26 whole reactions that were checked against tabulated enthalpies (of metal halides, carbonyls and RuO₄), all four methods put the way from the gaseous precursor to the film too far uphill, by a mean 1.6 to 1.9 eV a molecule (47% to 57% of the mean size). Their spread doesn't show this error, and how it's shared among the steps is unknown."], "members": [{"member": "Al₃Sc(111)", "rev-vdW-DF2": -0.14, "r²SCAN+rVV10": -0.35, "optB88-vdW": -0.03, "RPBE": -0.41}, {"member": "D0₂₃-ZrAl₃(110)", "rev-vdW-DF2": -0.11, "r²SCAN+rVV10": -0.15, "optB88-vdW": -0.08, "RPBE": -0.37}], "agreement": {"margin": 0.05, "all methods but RPBE": {"on_each_member's_sign": {"agree": 1, "disagree": 0, "too_close_to_tell": 1}, "on_each_pair's_order": {"agree": 0, "disagree": 0, "too_close_to_tell": 1}}, "all methods": {"on_each_member's_sign": {"agree": 1, "disagree": 0, "too_close_to_tell": 1}, "on_each_pair's_order": {"agree": 0, "disagree": 0, "too_close_to_tell": 1}}, "r²SCAN+rVV10 against rev-vdW-DF2": {"on_each_member's_sign": {"agree": 2, "disagree": 0}, "on_each_pair's_order": {"agree": 0, "disagree": 0, "too_close_to_tell": 1}, "mean_difference": -0.125, "mean_absolute_difference_as_percent_of_the_mean_size": 100.0, "mean_absolute_difference_in_changes_between_members_as_percent_of_their_mean_size": null}, "optB88-vdW against rev-vdW-DF2": {"on_each_member's_sign": {"agree": 1, "disagree": 0, "too_close_to_tell": 1}, "on_each_pair's_order": {"agree": 0, "disagree": 0, "too_close_to_tell": 1}, "mean_difference": 0.07, "mean_absolute_difference_as_percent_of_the_mean_size": 56.0, "mean_absolute_difference_in_changes_between_members_as_percent_of_their_mean_size": null}, "RPBE against rev-vdW-DF2": {"on_each_member's_sign": {"agree": 2, "disagree": 0}, "on_each_pair's_order": {"agree": 0, "disagree": 0, "too_close_to_tell": 1}, "mean_difference": -0.265, "mean_absolute_difference_as_percent_of_the_mean_size": 212.0, "mean_absolute_difference_in_changes_between_members_as_percent_of_their_mean_size": null}}}, {"quantity": "the barrier, as the rise from the reactants to the highest of them, the top and the products, in eV", "methods_and_checks": ["Plane-wave PAW DFT. rev-vdW-DF2 made the structures and vibrations, from starts that learned potentials proposed, and r²SCAN+rVV10, optB88-vdW and RPBE are single points on those structures. optB88-vdW is close kin to rev-vdW-DF2, so their agreement shows little, and RPBE has no dispersion, so it binds large fragments too weakly. A star marks what is adsorbed. Each fragment is alone in its cell on a clean face, where a film that grows is crowded and rough. Energies are electronic, with no zero-point energy unless they say so. Against 15 barriers of small molecules on Ru, Rh, Ir and NiAl, derived from measurements (three are those of functionals that match molecular beams, one of them RPBE), the mean absolute error was 0.41 eV (46% of the mean size) in rev-vdW-DF2, 0.50 (55%) in r²SCAN+rVV10, 0.35 (39%) in optB88-vdW and 0.16 (18%) in RPBE. On average rev-vdW-DF2 put the 7 from the gas 0.56 eV (77%) too low, the 5 splittings on the surface 0.29 eV (31%) too low and the 3 recombinations 0.28 eV (22%) too high. In rev-vdW-DF2, 29 differences between them of over 0.2 eV (0.87 on average) were 58% off, and 86% had the right sign. So rev-vdW-DF2 missed our pass mark (0.2 eV and 25%, with differences under 50% off and 85% right in sign). RPBE met it. Trends between faces are barely tested. No measured case had a halogen, a precursor or a large ligand, or was on Mo or a silicide. In all 26 whole reactions that were checked against tabulated enthalpies (of metal halides, carbonyls and RuO₄), all four methods put the way from the gaseous precursor to the film too far uphill, by a mean 1.6 to 1.9 eV a molecule (47% to 57% of the mean size). Their spread doesn't show this error, and how it's shared among the steps is unknown."], "members": [{"member": "Al₃Sc(111)", "rev-vdW-DF2": 0.6, "r²SCAN+rVV10": 0.55, "optB88-vdW": 0.66, "RPBE": 0.56}, {"member": "D0₂₃-ZrAl₃(110)", "rev-vdW-DF2": 0.09, "r²SCAN+rVV10": 0.06, "optB88-vdW": 0.13, "RPBE": 0.18}], "agreement": {"margin": 0.05, "all methods but RPBE": {"on_each_member's_sign": {"agree": 2, "disagree": 0}, "on_each_pair's_order": {"agree": 1, "disagree": 0}}, "all methods": {"on_each_member's_sign": {"agree": 2, "disagree": 0}, "on_each_pair's_order": {"agree": 1, "disagree": 0}}, "r²SCAN+rVV10 against rev-vdW-DF2": {"on_each_member's_sign": {"agree": 2, "disagree": 0}, "on_each_pair's_order": {"agree": 1, "disagree": 0}, "mean_difference": -0.04, "mean_absolute_difference_as_percent_of_the_mean_size": 11.6, "mean_absolute_difference_in_changes_between_members_as_percent_of_their_mean_size": 3.9}, "optB88-vdW against rev-vdW-DF2": {"on_each_member's_sign": {"agree": 2, "disagree": 0}, "on_each_pair's_order": {"agree": 1, "disagree": 0}, "mean_difference": 0.05, "mean_absolute_difference_as_percent_of_the_mean_size": 14.5, "mean_absolute_difference_in_changes_between_members_as_percent_of_their_mean_size": 3.9}, "RPBE against rev-vdW-DF2": {"on_each_member's_sign": {"agree": 2, "disagree": 0}, "on_each_pair's_order": {"agree": 1, "disagree": 0}, "mean_difference": 0.025, "mean_absolute_difference_as_percent_of_the_mean_size": 18.8, "mean_absolute_difference_in_changes_between_members_as_percent_of_their_mean_size": 25.5}}}]}